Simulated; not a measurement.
{"material": "amorphous Ca₀.₉La₀.₁O₁.₀₅ on GaN", "family": "amorphous insulators on GaN and silicon carbide", "design": {"channel": "GaN", "host": "Ca", "guest": "La", "share": 0.1, "nitrogen": 0}, "what": "one periodic stack of partly crystallised Ca₀.₉La₀.₁O₁.₀₅ and GaN(0001), with two interfaces", "formula": "Ca50Ga120La6H18N120O68", "method": "Quenched from the melt with the learned potential PET-MAD, and partly relaxed in r²SCAN with the channel's inner planes held. The barriers use this stack's line-up, HSE06 edges for the channel, and dielectric-dependent PBE0 edges for the vibrating glass. The channel is two mirrored halves, whose backs are capped with hydrogen and face each other across a gap.", "check_against_measurements": {"summary": "Barriers for holes were compared with 18 photoemission values from three groups, mostly of simple oxides on GaN. A change of insulator within one group's values was 0.63 eV off, against 1.03 eV for predicting no change, but among the metal oxides alone it was hardly better than predicting no change. Barriers for electrons failed the same check (1.6 eV off, no better than no change), and oxynitrides, the interface's own dipole and the other properties are unchecked.", "properties": {"barrier for holes": {"bar": "missed, with an error in a change of 0.63 eV, where 0.5 was allowed and predicting no change gives 1.03", "least_change_taken_as_resolved": "0.65 eV"}}, "failed": {"barrier for electrons": "an error in a change of 1.63 eV, against a bar of 0.50 and 1.60 for predicting no change"}}, "known_limit": "Against 12 measured cases on GaN and SiC, ten of this method's conduction edges were within about 0.8 eV, as often high as low. MgO's was about 3 eV too low, and that of an oxide of Al and Ti 1.5 eV too high. So a change in the barrier for electrons between insulators was no better than predicting none.", "caveats": ["By our own rule, a cell is partly crystallised if its cations' strongest Bragg peak is over half a perfect crystal's. Glassy ones have 0.15 to 0.4 of it, and some lie between.", "The hybrid's gaps of these glasses can miss those of real films by about 2 eV either way. Silica's is 9.9 eV against a measured 8.9 (Afanas'ev and Stesmans, 2000), and MgO's barriers on GaN are 2.3 eV for holes and 0.1 for electrons, against a measured 1.2 and 2.8 (Supardan and colleagues, 2019)."], "caution": "Some of these results are doubtful; see the notes after them.", "quench_ps": 13.8, "partly_crystallised": true, "strongest_bragg_peak_of_the_cations": 0.815, "barriers_ev": {"electrons": 1.26, "holes": 0.296}, "r2scan_gap_at_one_k_point_ev": 1.706, "largest_force_left_ev_angstrom": 0.12, "structure_from_learned_potential": {"lattice_angstrom": [[9.567, 5.524, 0.0], [-9.567, 5.524, 0.0], [0.0, 0.0, 50.713]], "sites_fractional": [["Ga", 0.0022, 0.5012, 0.5464], ["Ga", 0.1778, 0.8515, 0.5557], ["Ga", 0.9903, 0.9953, 0.5554], ["Ga", 0.1829, 0.3333, 0.5554], ["Ga", 0.3236, 0.662, 0.5556], ["Ga", 0.3356, 0.1678, 0.5463], ["Ga", 0.511, 0.5186, 0.5556], ["Ga", 0.6688, 0.8344, 0.5463], ["Ga", 0.5162, 0.9998, 0.5555], ["Ga", 0.6569, 0.3284, 0.5555], ["Ga", 0.8497, 0.6666, 0.5553], ["Ga", 0.8442, 0.1843, 0.5555], ["N", 0.1661, 0.6767, 0.5409], ["N", 0.3502, 0.0064, 0.5403], ["N", 0.1619, 0.1588, 0.5405], ["N", 0.339, 0.5051, 0.5415], ["N", 0.4951, 0.8253, 0.5405], ["N", 0.4994, 0.3435, 0.5409], ["N", 0.6836, 0.673, 0.5403], ["N", 0.8327, 0.0098, 0.5407], ["N", 0.6725, 0.1716, 0.5415], ["N", 0.8285, 0.492, 0.5405], ["N", 0.006, 0.8385, 0.5415], ["N", 0.0168, 0.3397, 0.5403], ["Ga", 0.1686, 0.67, 0.5018], ["Ga", 0.3354, 0.9988, 0.5016], ["Ga", 0.164, 0.1656, 0.5017], ["Ga", 0.3341, 0.5007, 0.503], ["Ga", 0.4974, 0.8323, 0.5017], ["Ga", 0.502, 0.3367, 0.5018], ["Ga", 0.6687, 0.6654, 0.5016], ["Ga", 0.8352, 0.0032, 0.5018], ["Ga", 0.6674, 0.1672, 0.503], ["Ga", 0.8308, 0.4989, 0.5017], ["Ga", 0.0008, 0.834, 0.503], ["Ga", 0.002, 0.3321, 0.5016], ["N", 0.0, 0.5, 0.4894], ["N", 0.1667, 0.8333, 0.4894], ["N", 0.0, 0.0, 0.4894], ["N", 0.1667, 0.3333, 0.4894], ["N", 0.3333, 0.6667, 0.4894], ["N", 0.3333, 0.1667, 0.4894], ["N", 0.5, 0.5, 0.4894], ["N", 0.6667, 0.8333, 0.4894], ["N", 0.5, 0.0, 0.4894], ["N", 0.6667, 0.3333, 0.4894], ["N", 0.8333, 0.6667, 0.4894], ["N", 0.8333, 0.1667, 0.4894], ["Ga", 0.0, 0.5, 0.4508], ["Ga", 0.1667, 0.8333, 0.4508], ["Ga", 0.0, 0.0, 0.4508], ["Ga", 0.1667, 0.3333, 0.4508], ["Ga", 0.3333, 0.6667, 0.4508], ["Ga", 0.3333, 0.1667, 0.4508], ["Ga", 0.5, 0.5, 0.4508], ["Ga", 0.6667, 0.8333, 0.4508], ["Ga", 0.5, 0.0, 0.4508], ["Ga", 0.6667, 0.3333, 0.4508], ["Ga", 0.8333, 0.6667, 0.4508], ["Ga", 0.8333, 0.1667, 0.4508], ["N", 0.1667, 0.6667, 0.4382], ["N", 0.3333, 1.0, 0.4382], ["N", 0.1667, 0.1667, 0.4382], ["N", 0.3333, 0.5, 0.4382], ["N", 0.5, 0.8333, 0.4382], ["N", 0.5, 0.3333, 0.4382], ["N", 0.6667, 0.6667, 0.4382], ["N", 0.8333, 1.0, 0.4382], ["N", 0.6667, 0.1667, 0.4382], ["N", 0.8333, 0.5, 0.4382], ["N", 0.0, 0.8333, 0.4382], ["N", 1.0, 0.3333, 0.4382], ["Ga", 0.1667, 0.6667, 0.3996], ["Ga", 0.3333, 1.0, 0.3996], ["Ga", 0.1667, 0.1667, 0.3996], ["Ga", 0.3333, 0.5, 0.3996], ["Ga", 0.5, 0.8333, 0.3996], ["Ga", 0.5, 0.3333, 0.3996], ["Ga", 0.6667, 0.6667, 0.3996], ["Ga", 0.8333, 1.0, 0.3996], ["Ga", 0.6667, 0.1667, 0.3996], ["Ga", 0.8333, 0.5, 0.3996], ["Ga", 0.0, 0.8333, 0.3996], ["Ga", 1.0, 0.3333, 0.3996], ["N", 0.0, 0.5, 0.387], ["N", 0.1667, 0.8333, 0.387], ["N", 0.0, 0.0, 0.387], ["N", 0.1667, 0.3333, 0.387], ["N", 0.3333, 0.6667, 0.387], ["N", 0.3333, 0.1667, 0.387], ["N", 0.5, 0.5, 0.387], ["N", 0.6667, 0.8333, 0.387], ["N", 0.5, 0.0, 0.387], ["N", 0.6667, 0.3333, 0.387], ["N", 0.8333, 0.6667, 0.387], ["N", 0.8333, 0.1667, 0.387], ["Ga", 0.0, 0.5, 0.3484], ["Ga", 0.1667, 0.8333, 0.3484], ["Ga", 0.0, 0.0, 0.3484], ["Ga", 0.1667, 0.3333, 0.3484], ["Ga", 0.3333, 0.6667, 0.3484], ["Ga", 0.3333, 0.1667, 0.3484], ["Ga", 0.5, 0.5, 0.3484], ["Ga", 0.6667, 0.8333, 0.3484], ["Ga", 0.5, 0.0, 0.3484], ["Ga", 0.6667, 0.3333, 0.3484], ["Ga", 0.8333, 0.6667, 0.3484], ["Ga", 0.8333, 0.1667, 0.3484], ["N", 0.1667, 0.6667, 0.3358], ["N", 0.3333, 1.0, 0.3358], ["N", 0.1667, 0.1667, 0.3358], ["N", 0.3333, 0.5, 0.3358], ["N", 0.5, 0.8333, 0.3358], ["N", 0.5, 0.3333, 0.3358], ["N", 0.6667, 0.6667, 0.3358], ["N", 0.8333, 1.0, 0.3358], ["N", 0.6667, 0.1667, 0.3358], ["N", 0.8333, 0.5, 0.3358], ["N", 0.0, 0.8333, 0.3358], ["N", 1.0, 0.3333, 0.3358], ["H", 0.3333, 1.0, 0.3157], ["H", 0.1667, 0.1667, 0.3157], ["H", 0.3333, 0.5, 0.3157], ["H", 0.5, 0.8333, 0.3157], ["H", 0.6667, 0.6667, 0.3157], ["H", 0.6667, 0.1667, 0.3157], ["H", 0.8333, 0.5, 0.3157], ["H", 0.0, 0.8333, 0.3157], ["H", 1.0, 0.3333, 0.3157], ["Ga", 0.0005, 0.5005, 0.997], ["Ga", 0.1633, 0.8279, 0.9982], ["Ga", 0.002, 0.0019, 0.9966], ["Ga", 0.167, 0.3342, 0.011], ["Ga", 0.332, 0.6546, 0.9994], ["Ga", 0.3354, 0.1751, 0.0], ["Ga", 0.5144, 0.5005, 0.9992], ["Ga", 0.6669, 0.8369, 0.9982], ["Ga", 0.4782, 0.9797, 0.0001], ["Ga", 0.6626, 0.3171, 0.9971], ["Ga", 0.8323, 0.6661, 0.0072], ["Ga", 0.8364, 0.1656, 0.9983], ["N", 0.1673, 0.6631, 0.0116], ["N", 0.323, 0.001, 0.0128], ["N", 0.1635, 0.1638, 0.0135], ["N", 0.343, 0.4955, 0.014], ["N", 0.4959, 0.8229, 0.0127], ["N", 0.5071, 0.3324, 0.0127], ["N", 0.6687, 0.6728, 0.0136], ["N", 0.8365, 0.9996, 0.0115], ["N", 0.6611, 0.1516, 0.0114], ["N", 0.8298, 0.494, 0.011], ["N", 0.9995, 0.8357, 0.0127], ["N", 0.9989, 0.3369, 0.0132], ["Ga", 0.1669, 0.6665, 0.0503], ["Ga", 0.3323, 0.0001, 0.051], ["Ga", 0.1662, 0.1625, 0.0522], ["Ga", 0.338, 0.5032, 0.0525], ["Ga", 0.5001, 0.8325, 0.0509], ["Ga", 0.5014, 0.3333, 0.0509], ["Ga", 0.6654, 0.6681, 0.052], ["Ga", 0.834, 0.9997, 0.0501], ["Ga", 0.6655, 0.1641, 0.0502], ["Ga", 0.8325, 0.4968, 0.051], ["Ga", 0.0023, 0.8361, 0.0514], ["Ga", 0.9962, 0.3337, 0.0521], ["N", 0.0, 0.5, 0.0638], ["N", 0.1667, 0.8333, 0.0638], ["N", 0.0, 0.0, 0.0638], ["N", 0.1667, 0.3333, 0.0638], ["N", 0.3333, 0.6667, 0.0638], ["N", 0.3333, 0.1667, 0.0638], ["N", 0.5, 0.5, 0.0638], ["N", 0.6667, 0.8333, 0.0638], ["N", 0.5, 0.0, 0.0638], ["N", 0.6667, 0.3333, 0.0638], ["N", 0.8333, 0.6667, 0.0638], ["N", 0.8333, 0.1667, 0.0638], ["Ga", 0.0, 0.5, 0.1024], ["Ga", 0.1667, 0.8333, 0.1024], ["Ga", 0.0, 0.0, 0.1024], ["Ga", 0.1667, 0.3333, 0.1024], ["Ga", 0.3333, 0.6667, 0.1024], ["Ga", 0.3333, 0.1667, 0.1024], ["Ga", 0.5, 0.5, 0.1024], ["Ga", 0.6667, 0.8333, 0.1024], ["Ga", 0.5, 0.0, 0.1024], ["Ga", 0.6667, 0.3333, 0.1024], ["Ga", 0.8333, 0.6667, 0.1024], ["Ga", 0.8333, 0.1667, 0.1024], ["N", 0.1667, 0.6667, 0.115], ["N", 0.3333, 1.0, 0.115], ["N", 0.1667, 0.1667, 0.115], ["N", 0.3333, 0.5, 0.115], ["N", 0.5, 0.8333, 0.115], ["N", 0.5, 0.3333, 0.115], ["N", 0.6667, 0.6667, 0.115], ["N", 0.8333, 1.0, 0.115], ["N", 0.6667, 0.1667, 0.115], ["N", 0.8333, 0.5, 0.115], ["N", 0.0, 0.8333, 0.115], ["N", 1.0, 0.3333, 0.115], ["Ga", 0.1667, 0.6667, 0.1536], ["Ga", 0.3333, 1.0, 0.1536], ["Ga", 0.1667, 0.1667, 0.1536], ["Ga", 0.3333, 0.5, 0.1536], ["Ga", 0.5, 0.8333, 0.1536], ["Ga", 0.5, 0.3333, 0.1536], ["Ga", 0.6667, 0.6667, 0.1536], ["Ga", 0.8333, 1.0, 0.1536], ["Ga", 0.6667, 0.1667, 0.1536], ["Ga", 0.8333, 0.5, 0.1536], ["Ga", 0.0, 0.8333, 0.1536], ["Ga", 1.0, 0.3333, 0.1536], ["N", 0.0, 0.5, 0.1663], ["N", 0.1667, 0.8333, 0.1663], ["N", 0.0, 0.0, 0.1663], ["N", 0.1667, 0.3333, 0.1663], ["N", 0.3333, 0.6667, 0.1663], ["N", 0.3333, 0.1667, 0.1663], ["N", 0.5, 0.5, 0.1663], ["N", 0.6667, 0.8333, 0.1663], ["N", 0.5, 0.0, 0.1663], ["N", 0.6667, 0.3333, 0.1663], ["N", 0.8333, 0.6667, 0.1663], ["N", 0.8333, 0.1667, 0.1663], ["Ga", 0.0, 0.5, 0.2049], ["Ga", 0.1667, 0.8333, 0.2049], ["Ga", 0.0, 0.0, 0.2049], ["Ga", 0.1667, 0.3333, 0.2049], ["Ga", 0.3333, 0.6667, 0.2049], ["Ga", 0.3333, 0.1667, 0.2049], ["Ga", 0.5, 0.5, 0.2049], ["Ga", 0.6667, 0.8333, 0.2049], ["Ga", 0.5, 0.0, 0.2049], ["Ga", 0.6667, 0.3333, 0.2049], ["Ga", 0.8333, 0.6667, 0.2049], ["Ga", 0.8333, 0.1667, 0.2049], ["N", 0.1667, 0.6667, 0.2175], ["N", 0.3333, 1.0, 0.2175], ["N", 0.1667, 0.1667, 0.2175], ["N", 0.3333, 0.5, 0.2175], ["N", 0.5, 0.8333, 0.2175], ["N", 0.5, 0.3333, 0.2175], ["N", 0.6667, 0.6667, 0.2175], ["N", 0.8333, 1.0, 0.2175], ["N", 0.6667, 0.1667, 0.2175], ["N", 0.8333, 0.5, 0.2175], ["N", 0.0, 0.8333, 0.2175], ["N", 1.0, 0.3333, 0.2175], ["H", 0.3333, 1.0, 0.2376], ["H", 0.1667, 0.1667, 0.2376], ["H", 0.3333, 0.5, 0.2376], ["H", 0.5, 0.8333, 0.2376], ["H", 0.6667, 0.6667, 0.2376], ["H", 0.6667, 0.1667, 0.2376], ["H", 0.8333, 0.5, 0.2376], ["H", 0.0, 0.8333, 0.2376], ["H", 1.0, 0.3333, 0.2376], ["O", 0.2217, 0.9251, 0.5892], ["Ca", 0.0201, 0.8497, 0.6132], ["Ca", 0.8591, 0.319, 0.9328], ["O", 0.8026, 0.7462, 0.7984], ["O", 0.3312, 0.2146, 0.9648], ["Ca", 0.4945, 0.4142, 0.8788], ["Ca", 0.4914, 0.7578, 0.7201], ["La", 0.1854, 0.3294, 0.9487], ["O", 0.7383, 0.4442, 0.9115], ["O", 0.0303, 0.0282, 0.9604], ["Ca", 0.9052, 0.6256, 0.9417], ["Ca", 0.2227, 0.0049, 0.9466], ["Ca", 0.9191, 0.968, 0.6661], ["O", 0.4654, 0.9615, 0.859], ["O", 0.7889, 0.3259, 0.8561], ["Ca", 0.2515, 0.6313, 0.667], ["Ca", 0.0219, 0.1836, 0.613], ["La", 0.1476, 0.7514, 0.7252], ["Ca", 0.5285, 0.3497, 0.9399], ["La", 0.26, 0.8674, 0.8847], ["Ca", 0.2785, 0.3368, 0.8221], ["O", 0.8164, 0.4186, 0.6401], ["O", 0.9911, 0.5029, 0.961], ["O", 0.5624, 0.9747, 0.5892], ["O", 0.8209, 0.4047, 0.7958], ["O", 0.2659, 0.6371, 0.5902], ["O", 0.136, 0.7366, 0.6408], ["O", 0.3724, 0.1973, 0.6924], ["O", 0.4823, 0.7506, 0.6406], ["O", 0.3664, 0.8534, 0.6946], ["Ca", 0.2688, 0.5103, 0.8905], ["Ca", 0.6961, 0.855, 0.6131], ["O", 0.2282, 0.3073, 0.5893], ["O", 0.9323, 0.303, 0.7448], ["O", 0.5173, 0.7512, 0.7967], ["O", 0.7068, 0.0768, 0.9114], ["Ca", 0.2118, 0.6901, 0.9436], ["Ca", 0.5836, 0.9554, 0.8191], ["O", 0.0349, 0.5287, 0.6934], ["Ca", 0.9245, 0.3078, 0.6658], ["Ca", 0.7368, 0.5471, 0.7734], ["O", 0.1467, 0.0781, 0.6406], ["O", 0.8873, 0.256, 0.5892], ["O", 0.5777, 0.5316, 0.9652], ["Ca", 0.5915, 0.9627, 0.6653], ["O", 0.3848, 0.9046, 0.9683], ["Ca", 0.9004, 0.2859, 0.8219], ["O", 0.0812, 0.3639, 0.9167], ["O", 0.456, 0.2322, 0.8561], ["La", 0.6043, 0.6598, 0.8282], ["Ca", 0.8165, 0.4163, 0.7184], ["Ca", 0.5891, 0.6384, 0.6664], ["O", 0.3918, 0.059, 0.9141], ["Ca", 0.377, 0.2044, 0.7731], ["Ca", 0.627, 0.3426, 0.8239], ["Ca", 0.8157, 0.7584, 0.7198], ["Ca", 0.9991, 0.9034, 0.819], ["O", 0.369, 0.5241, 0.6927], ["Ca", 0.3534, 0.5154, 0.6134], ["O", 0.242, 0.6128, 0.7457], ["Ca", 0.1422, 0.082, 0.7209], ["O", 0.926, 0.6161, 0.7452], ["O", 0.3786, 0.4912, 0.8558], ["Ca", 0.587, 0.3049, 0.6654], ["Ca", 0.4976, 0.6529, 0.9416], ["O", 0.6933, 0.5399, 0.8551], ["Ca", 0.2494, 0.9691, 0.6653], ["Ca", 0.0307, 0.527, 0.6135], ["Ca", 0.594, 0.1745, 0.8801], ["Ca", 0.4871, 0.4224, 0.7193], ["Ca", 0.7006, 0.1927, 0.7713], ["O", 0.1133, 0.376, 0.8014], ["O", 0.3806, 0.7315, 0.908], ["O", 0.3817, 0.4316, 0.9184], ["Ca", 0.1523, 0.4096, 0.7193], ["O", 0.5161, 0.1284, 0.8011], ["La", 0.8737, 0.5433, 0.8735], ["O", 0.9216, 0.9855, 0.7435], ["O", 0.8011, 0.749, 0.64], ["Ca", 0.8231, 0.0892, 0.7184], ["O", 0.4672, 0.3977, 0.6397], ["Ca", 0.6876, 0.1826, 0.6133], ["O", 0.7004, 0.8556, 0.6925], ["O", 0.5924, 0.3048, 0.7443], ["Ca", 0.5825, 0.8855, 0.8839], ["O", 0.6535, 0.272, 0.9619], ["O", 0.5975, 0.6452, 0.744], ["O", 0.1311, 0.8638, 0.8491], ["O", 0.8887, 0.1923, 0.9638], ["O", 0.6119, 0.9881, 0.741], ["O", 0.4875, 0.4278, 0.7984], ["O", 0.2693, 0.9914, 0.7411], ["O", 0.3032, 0.5765, 0.9656], ["Ca", 0.5497, 0.0473, 0.9418], ["Ca", 0.3928, 0.554, 0.7713], ["Ca", 0.2562, 0.2972, 0.6666], ["O", 0.7013, 0.5261, 0.6925], ["Ca", 0.356, 0.8503, 0.6133], ["O", 0.9321, 0.9702, 0.5901], ["O", 0.4641, 0.0776, 0.6404], ["O", 0.7039, 0.1993, 0.6914], ["O", 0.8017, 0.0889, 0.7967], ["O", 0.5987, 0.3025, 0.5902], ["Ca", 0.6892, 0.5174, 0.6129], ["Ca", 0.7214, 0.872, 0.7716], ["Ca", 0.9194, 0.6328, 0.6665], ["O", 0.0961, 0.7931, 0.9641], ["La", 0.4837, 0.0824, 0.7198], ["O", 0.5554, 0.5936, 0.5892], ["O", 0.896, 0.6414, 0.5891], ["O", 0.1882, 0.112, 0.806], ["O", 0.0381, 0.1943, 0.6915], ["Ca", 0.3628, 0.1892, 0.6133], ["O", 0.032, 0.8542, 0.6941], ["O", 0.1336, 0.4181, 0.64], ["Ca", 0.839, 0.013, 0.9396], ["O", 0.0604, 0.69, 0.9083], ["Ca", 0.0306, 0.4902, 0.7724], ["Ca", 0.3367, 0.0497, 0.83], ["Ca", 0.0327, 0.1844, 0.7729], ["O", 0.6606, 0.8519, 0.962], ["O", 0.8008, 0.0641, 0.6403], ["O", 0.6821, 0.8657, 0.8493], ["O", 0.2593, 0.3018, 0.7466]]}, "structure_after_r2scan": {"lattice_angstrom": [[9.567, 5.524, 0.0], [-9.567, 5.524, 0.0], [0.0, 0.0, 50.713]], "sites_fractional": [["Ga", 0.0009, 0.5006, 0.5474], ["Ga", 0.1752, 0.8501, 0.5555], ["Ga", 0.9886, 0.9945, 0.5555], ["Ga", 0.18, 0.332, 0.5555], ["Ga", 0.322, 0.6613, 0.5556], ["Ga", 0.3343, 0.1672, 0.5473], ["Ga", 0.5086, 0.5172, 0.5556], ["Ga", 0.6674, 0.8337, 0.5473], ["Ga", 0.5134, 0.9986, 0.5554], ["Ga", 0.6553, 0.3276, 0.5555], ["Ga", 0.8472, 0.6654, 0.5553], ["Ga", 0.8415, 0.1826, 0.5555], ["N", 0.1644, 0.6757, 0.5407], ["N", 0.3482, 0.0058, 0.5404], ["N", 0.161, 0.1582, 0.5406], ["N", 0.3369, 0.5039, 0.5414], ["N", 0.4942, 0.8246, 0.5406], ["N", 0.4978, 0.3426, 0.5408], ["N", 0.6816, 0.6724, 0.5404], ["N", 0.831, 0.0088, 0.5407], ["N", 0.6702, 0.1704, 0.5413], ["N", 0.8276, 0.4912, 0.5406], ["N", 0.0038, 0.8374, 0.5413], ["N", 0.0147, 0.339, 0.5405], ["Ga", 0.168, 0.6696, 0.5021], ["Ga", 0.3353, 0.9991, 0.5019], ["Ga", 0.1641, 0.1654, 0.502], ["Ga", 0.3337, 0.5005, 0.5031], ["Ga", 0.4974, 0.8321, 0.502], ["Ga", 0.5013, 0.3363, 0.5021], ["Ga", 0.6687, 0.6657, 0.5019], ["Ga", 0.8346, 0.0029, 0.502], ["Ga", 0.6671, 0.1672, 0.5031], ["Ga", 0.8308, 0.4987, 0.502], ["Ga", 0.0005, 0.8339, 0.5031], ["Ga", 0.002, 0.3325, 0.502], ["N", 0.0, 0.5, 0.4894], ["N", 0.1667, 0.8333, 0.4894], ["N", 0.0, 0.0, 0.4894], ["N", 0.1667, 0.3333, 0.4894], ["N", 0.3333, 0.6667, 0.4894], ["N", 0.3333, 0.1667, 0.4894], ["N", 0.5, 0.5, 0.4894], ["N", 0.6667, 0.8333, 0.4894], ["N", 0.5, 0.0, 0.4894], ["N", 0.6667, 0.3333, 0.4894], ["N", 0.8333, 0.6667, 0.4894], ["N", 0.8333, 0.1667, 0.4894], ["Ga", 0.0, 0.5, 0.4508], ["Ga", 0.1667, 0.8333, 0.4508], ["Ga", 0.0, 0.0, 0.4508], ["Ga", 0.1667, 0.3333, 0.4508], ["Ga", 0.3333, 0.6667, 0.4508], ["Ga", 0.3333, 0.1667, 0.4508], ["Ga", 0.5, 0.5, 0.4508], ["Ga", 0.6667, 0.8333, 0.4508], ["Ga", 0.5, 0.0, 0.4508], ["Ga", 0.6667, 0.3333, 0.4508], ["Ga", 0.8333, 0.6667, 0.4508], ["Ga", 0.8333, 0.1667, 0.4508], ["N", 0.1667, 0.6667, 0.4382], ["N", 0.3333, 1.0, 0.4382], ["N", 0.1667, 0.1667, 0.4382], ["N", 0.3333, 0.5, 0.4382], ["N", 0.5, 0.8333, 0.4382], ["N", 0.5, 0.3333, 0.4382], ["N", 0.6667, 0.6667, 0.4382], ["N", 0.8333, 1.0, 0.4382], ["N", 0.6667, 0.1667, 0.4382], ["N", 0.8333, 0.5, 0.4382], ["N", 0.0, 0.8333, 0.4382], ["N", 1.0, 0.3333, 0.4382], ["Ga", 0.1667, 0.6667, 0.3996], ["Ga", 0.3333, 1.0, 0.3996], ["Ga", 0.1667, 0.1667, 0.3996], ["Ga", 0.3333, 0.5, 0.3996], ["Ga", 0.5, 0.8333, 0.3996], ["Ga", 0.5, 0.3333, 0.3996], ["Ga", 0.6667, 0.6667, 0.3996], ["Ga", 0.8333, 1.0, 0.3996], ["Ga", 0.6667, 0.1667, 0.3996], ["Ga", 0.8333, 0.5, 0.3996], ["Ga", 0.0, 0.8333, 0.3996], ["Ga", 1.0, 0.3333, 0.3996], ["N", 0.0, 0.5, 0.387], ["N", 0.1667, 0.8333, 0.387], ["N", 0.0, 0.0, 0.387], ["N", 0.1667, 0.3333, 0.387], ["N", 0.3333, 0.6667, 0.387], ["N", 0.3333, 0.1667, 0.387], ["N", 0.5, 0.5, 0.387], ["N", 0.6667, 0.8333, 0.387], ["N", 0.5, 0.0, 0.387], ["N", 0.6667, 0.3333, 0.387], ["N", 0.8333, 0.6667, 0.387], ["N", 0.8333, 0.1667, 0.387], ["Ga", 0.0, 0.5, 0.3484], ["Ga", 0.1667, 0.8333, 0.3484], ["Ga", 0.0, 0.0, 0.3484], ["Ga", 0.1667, 0.3333, 0.3484], ["Ga", 0.3333, 0.6667, 0.3484], ["Ga", 0.3333, 0.1667, 0.3484], ["Ga", 0.5, 0.5, 0.3484], ["Ga", 0.6667, 0.8333, 0.3484], ["Ga", 0.5, 0.0, 0.3484], ["Ga", 0.6667, 0.3333, 0.3484], ["Ga", 0.8333, 0.6667, 0.3484], ["Ga", 0.8333, 0.1667, 0.3484], ["N", 0.1667, 0.6667, 0.3358], ["N", 0.3333, 1.0, 0.3358], ["N", 0.1667, 0.1667, 0.3358], ["N", 0.3333, 0.5, 0.3358], ["N", 0.5, 0.8333, 0.3358], ["N", 0.5, 0.3333, 0.3358], ["N", 0.6667, 0.6667, 0.3358], ["N", 0.8333, 1.0, 0.3358], ["N", 0.6667, 0.1667, 0.3358], ["N", 0.8333, 0.5, 0.3358], ["N", 0.0, 0.8333, 0.3358], ["N", 1.0, 0.3333, 0.3358], ["H", 0.3333, 1.0, 0.3157], ["H", 0.1667, 0.1667, 0.3157], ["H", 0.3333, 0.5, 0.3157], ["H", 0.5, 0.8333, 0.3157], ["H", 0.6667, 0.6667, 0.3157], ["H", 0.6667, 0.1667, 0.3157], ["H", 0.8333, 0.5, 0.3157], ["H", 0.0, 0.8333, 0.3157], ["H", 1.0, 0.3333, 0.3157], ["Ga", 0.9972, 0.5003, 0.9967], ["Ga", 0.1607, 0.8291, 0.9979], ["Ga", 0.9975, 0.0028, 0.9966], ["Ga", 0.1665, 0.335, 0.0107], ["Ga", 0.3284, 0.656, 0.9991], ["Ga", 0.3328, 0.1743, 0.9995], ["Ga", 0.5113, 0.5012, 0.9993], ["Ga", 0.6645, 0.8347, 0.9981], ["Ga", 0.4773, 0.9781, 0.9998], ["Ga", 0.6582, 0.3165, 0.997], ["Ga", 0.8305, 0.666, 0.007], ["Ga", 0.8324, 0.1656, 0.9985], ["N", 0.1639, 0.6638, 0.0115], ["N", 0.3224, 0.001, 0.0123], ["N", 0.1615, 0.1637, 0.0133], ["N", 0.341, 0.4971, 0.0139], ["N", 0.4943, 0.8219, 0.0128], ["N", 0.5035, 0.3323, 0.0126], ["N", 0.667, 0.6718, 0.0138], ["N", 0.833, 0.9998, 0.0116], ["N", 0.6579, 0.1518, 0.0114], ["N", 0.827, 0.4932, 0.0111], ["N", 0.9972, 0.8368, 0.0126], ["N", 0.9978, 0.337, 0.0129], ["Ga", 0.1664, 0.6667, 0.0501], ["Ga", 0.3319, 0.0001, 0.0506], ["Ga", 0.166, 0.1626, 0.052], ["Ga", 0.3379, 0.5034, 0.0523], ["Ga", 0.4999, 0.8323, 0.0508], ["Ga", 0.5009, 0.3332, 0.0506], ["Ga", 0.6652, 0.6682, 0.0519], ["Ga", 0.8333, 0.9996, 0.05], ["Ga", 0.6647, 0.1639, 0.05], ["Ga", 0.8319, 0.4966, 0.0508], ["Ga", 0.0019, 0.8362, 0.0512], ["Ga", 0.996, 0.3338, 0.0518], ["N", 0.0, 0.5, 0.0638], ["N", 0.1667, 0.8333, 0.0638], ["N", 0.0, 0.0, 0.0638], ["N", 0.1667, 0.3333, 0.0638], ["N", 0.3333, 0.6667, 0.0638], ["N", 0.3333, 0.1667, 0.0638], ["N", 0.5, 0.5, 0.0638], ["N", 0.6667, 0.8333, 0.0638], ["N", 0.5, 0.0, 0.0638], ["N", 0.6667, 0.3333, 0.0638], ["N", 0.8333, 0.6667, 0.0638], ["N", 0.8333, 0.1667, 0.0638], ["Ga", 0.0, 0.5, 0.1024], ["Ga", 0.1667, 0.8333, 0.1024], ["Ga", 0.0, 0.0, 0.1024], ["Ga", 0.1667, 0.3333, 0.1024], ["Ga", 0.3333, 0.6667, 0.1024], ["Ga", 0.3333, 0.1667, 0.1024], ["Ga", 0.5, 0.5, 0.1024], ["Ga", 0.6667, 0.8333, 0.1024], ["Ga", 0.5, 0.0, 0.1024], ["Ga", 0.6667, 0.3333, 0.1024], ["Ga", 0.8333, 0.6667, 0.1024], ["Ga", 0.8333, 0.1667, 0.1024], ["N", 0.1667, 0.6667, 0.115], ["N", 0.3333, 1.0, 0.115], ["N", 0.1667, 0.1667, 0.115], ["N", 0.3333, 0.5, 0.115], ["N", 0.5, 0.8333, 0.115], ["N", 0.5, 0.3333, 0.115], ["N", 0.6667, 0.6667, 0.115], ["N", 0.8333, 1.0, 0.115], ["N", 0.6667, 0.1667, 0.115], ["N", 0.8333, 0.5, 0.115], ["N", 0.0, 0.8333, 0.115], ["N", 1.0, 0.3333, 0.115], ["Ga", 0.1667, 0.6667, 0.1536], ["Ga", 0.3333, 1.0, 0.1536], ["Ga", 0.1667, 0.1667, 0.1536], ["Ga", 0.3333, 0.5, 0.1536], ["Ga", 0.5, 0.8333, 0.1536], ["Ga", 0.5, 0.3333, 0.1536], ["Ga", 0.6667, 0.6667, 0.1536], ["Ga", 0.8333, 1.0, 0.1536], ["Ga", 0.6667, 0.1667, 0.1536], ["Ga", 0.8333, 0.5, 0.1536], ["Ga", 0.0, 0.8333, 0.1536], ["Ga", 1.0, 0.3333, 0.1536], ["N", 0.0, 0.5, 0.1663], ["N", 0.1667, 0.8333, 0.1663], ["N", 0.0, 0.0, 0.1663], ["N", 0.1667, 0.3333, 0.1663], ["N", 0.3333, 0.6667, 0.1663], ["N", 0.3333, 0.1667, 0.1663], ["N", 0.5, 0.5, 0.1663], ["N", 0.6667, 0.8333, 0.1663], ["N", 0.5, 0.0, 0.1663], ["N", 0.6667, 0.3333, 0.1663], ["N", 0.8333, 0.6667, 0.1663], ["N", 0.8333, 0.1667, 0.1663], ["Ga", 0.0, 0.5, 0.2049], ["Ga", 0.1667, 0.8333, 0.2049], ["Ga", 0.0, 0.0, 0.2049], ["Ga", 0.1667, 0.3333, 0.2049], ["Ga", 0.3333, 0.6667, 0.2049], ["Ga", 0.3333, 0.1667, 0.2049], ["Ga", 0.5, 0.5, 0.2049], ["Ga", 0.6667, 0.8333, 0.2049], ["Ga", 0.5, 0.0, 0.2049], ["Ga", 0.6667, 0.3333, 0.2049], ["Ga", 0.8333, 0.6667, 0.2049], ["Ga", 0.8333, 0.1667, 0.2049], ["N", 0.1667, 0.6667, 0.2175], ["N", 0.3333, 1.0, 0.2175], ["N", 0.1667, 0.1667, 0.2175], ["N", 0.3333, 0.5, 0.2175], ["N", 0.5, 0.8333, 0.2175], ["N", 0.5, 0.3333, 0.2175], ["N", 0.6667, 0.6667, 0.2175], ["N", 0.8333, 1.0, 0.2175], ["N", 0.6667, 0.1667, 0.2175], ["N", 0.8333, 0.5, 0.2175], ["N", 0.0, 0.8333, 0.2175], ["N", 1.0, 0.3333, 0.2175], ["H", 0.3333, 1.0, 0.2376], ["H", 0.1667, 0.1667, 0.2376], ["H", 0.3333, 0.5, 0.2376], ["H", 0.5, 0.8333, 0.2376], ["H", 0.6667, 0.6667, 0.2376], ["H", 0.6667, 0.1667, 0.2376], ["H", 0.8333, 0.5, 0.2376], ["H", 0.0, 0.8333, 0.2376], ["H", 1.0, 0.3333, 0.2376], ["O", 0.215, 0.9237, 0.589], ["Ca", 0.0127, 0.8471, 0.6134], ["Ca", 0.845, 0.317, 0.9324], ["O", 0.7809, 0.7391, 0.7984], ["O", 0.3229, 0.209, 0.9643], ["Ca", 0.478, 0.4132, 0.8787], ["Ca", 0.4783, 0.7535, 0.7197], ["La", 0.168, 0.324, 0.9483], ["O", 0.7249, 0.4432, 0.9118], ["O", 0.018, 0.0327, 0.9602], ["Ca", 0.894, 0.6243, 0.9417], ["Ca", 0.1989, 0.0054, 0.9447], ["Ca", 0.9051, 0.9629, 0.6664], ["O", 0.4464, 0.9596, 0.8588], ["O", 0.7718, 0.3232, 0.8559], ["Ca", 0.2378, 0.6269, 0.6674], ["Ca", 0.0129, 0.1803, 0.6134], ["La", 0.1304, 0.745, 0.7256], ["Ca", 0.5186, 0.3538, 0.94], ["La", 0.2396, 0.8582, 0.8835], ["Ca", 0.2593, 0.3287, 0.8223], ["O", 0.8043, 0.4144, 0.6398], ["O", 0.9834, 0.5031, 0.9608], ["O", 0.5551, 0.9717, 0.5892], ["O", 0.8005, 0.397, 0.7954], ["O", 0.2605, 0.6355, 0.5899], ["O", 0.124, 0.7331, 0.6405], ["O", 0.3568, 0.1918, 0.6917], ["O", 0.4709, 0.7462, 0.6403], ["O", 0.3497, 0.8481, 0.6942], ["Ca", 0.2493, 0.5022, 0.8905], ["Ca", 0.6847, 0.8498, 0.6139], ["O", 0.2218, 0.3045, 0.5894], ["O", 0.9128, 0.2956, 0.7446], ["O", 0.4977, 0.7463, 0.7962], ["O", 0.6872, 0.0754, 0.9118], ["Ca", 0.2046, 0.6924, 0.9434], ["Ca", 0.5616, 0.9494, 0.8187], ["O", 0.0192, 0.5225, 0.6929], ["Ca", 0.9112, 0.3033, 0.6662], ["Ca", 0.713, 0.5412, 0.7725], ["O", 0.1348, 0.0742, 0.6402], ["O", 0.8804, 0.2536, 0.5891], ["O", 0.5714, 0.5335, 0.9652], ["Ca", 0.5795, 0.9599, 0.6655], ["O", 0.3867, 0.8961, 0.9683], ["Ca", 0.8801, 0.2791, 0.8218], ["O", 0.0615, 0.3479, 0.9158], ["O", 0.4374, 0.2322, 0.8555], ["La", 0.5842, 0.6557, 0.8277], ["Ca", 0.7983, 0.4103, 0.7183], ["Ca", 0.5754, 0.6324, 0.6667], ["O", 0.3654, 0.0492, 0.9133], ["Ca", 0.3562, 0.1975, 0.7727], ["Ca", 0.6088, 0.3403, 0.8234], ["Ca", 0.8007, 0.7519, 0.72], ["Ca", 0.9801, 0.8935, 0.8179], ["O", 0.3535, 0.5187, 0.6924], ["Ca", 0.3459, 0.5138, 0.6137], ["O", 0.2194, 0.6039, 0.7457], ["Ca", 0.1237, 0.0759, 0.7209], ["O", 0.9044, 0.6116, 0.7441], ["O", 0.3578, 0.4847, 0.8559], ["Ca", 0.5737, 0.3007, 0.6656], ["Ca", 0.485, 0.6507, 0.9415], ["O", 0.677, 0.5399, 0.8555], ["Ca", 0.2359, 0.9643, 0.6659], ["Ca", 0.0194, 0.5235, 0.6145], ["Ca", 0.5752, 0.1729, 0.8792], ["Ca", 0.4685, 0.4158, 0.7193], ["Ca", 0.6812, 0.1869, 0.7713], ["O", 0.093, 0.3679, 0.8014], ["O", 0.3624, 0.7229, 0.9076], ["O", 0.3677, 0.43, 0.919], ["Ca", 0.1337, 0.4031, 0.7195], ["O", 0.4967, 0.1238, 0.8015], ["La", 0.8561, 0.5398, 0.8733], ["O", 0.9034, 0.9799, 0.7434], ["O", 0.7899, 0.7433, 0.6398], ["Ca", 0.8062, 0.0843, 0.7184], ["O", 0.4563, 0.3959, 0.6395], ["Ca", 0.6798, 0.18, 0.6134], ["O", 0.6855, 0.8503, 0.692], ["O", 0.5739, 0.2988, 0.744], ["Ca", 0.5635, 0.8829, 0.8839], ["O", 0.6411, 0.2719, 0.9618], ["O", 0.5795, 0.6381, 0.7439], ["O", 0.1092, 0.8531, 0.8485], ["O", 0.8752, 0.1925, 0.9638], ["O", 0.5955, 0.9805, 0.7407], ["O", 0.4681, 0.423, 0.7982], ["O", 0.2518, 0.9869, 0.7408], ["O", 0.2912, 0.5733, 0.9656], ["Ca", 0.5274, 0.0526, 0.9407], ["Ca", 0.3719, 0.5484, 0.7712], ["Ca", 0.2422, 0.2939, 0.6669], ["O", 0.6851, 0.5195, 0.692], ["Ca", 0.3476, 0.8482, 0.6136], ["O", 0.927, 0.9681, 0.5897], ["O", 0.4531, 0.0733, 0.6401], ["O", 0.6887, 0.193, 0.6909], ["O", 0.7806, 0.0831, 0.7965], ["O", 0.5938, 0.3013, 0.5898], ["Ca", 0.6814, 0.5149, 0.6133], ["Ca", 0.7018, 0.8669, 0.7714], ["Ca", 0.9061, 0.6291, 0.6669], ["O", 0.0925, 0.7977, 0.9639], ["La", 0.4669, 0.0767, 0.7197], ["O", 0.549, 0.5926, 0.589], ["O", 0.8899, 0.6383, 0.5891], ["O", 0.168, 0.1045, 0.8058], ["O", 0.0217, 0.1886, 0.6912], ["Ca", 0.3505, 0.1853, 0.6142], ["O", 0.016, 0.8492, 0.6937], ["O", 0.1223, 0.4134, 0.6399], ["Ca", 0.8227, 0.0141, 0.9393], ["O", 0.0436, 0.6844, 0.9082], ["Ca", 0.0097, 0.482, 0.7725], ["Ca", 0.3178, 0.0463, 0.8299], ["Ca", 0.0125, 0.1776, 0.7729], ["O", 0.6597, 0.8421, 0.962], ["O", 0.7889, 0.0603, 0.64], ["O", 0.6567, 0.8601, 0.849], ["O", 0.2406, 0.2955, 0.7462]]}, "definitions": "The barrier for holes is the channel's valence edge less the insulator's, and that for electrons is the insulator's conduction edge less the channel's. By our own rule, the glass's valence edge passes over one filled level for every 20 anions, which in oxides usually puts it 0.2 to 0.7 eV under the highest, and with nitrogen can put it further. Its conduction edge passes over up to as many empty levels that are spread over fewer than ten atoms.", "notes_on_the_results": {"caveats": ["Half or more of this design's stacks partly crystallised, so its mean barriers aren't those of a wholly amorphous insulator."]}, "run_times": ["r²SCAN and HSE06 on the channel's crystal (4 atoms): 11 s on 16 vCPUs (Intel Xeon).", "melt, quench and vibrations of the glass with PET-MAD, 6 runs (115 atoms): 1,669 to 2,412 s each on 4 vCPUs (AMD EPYC).", "r²SCAN relaxation of the glass in the DFT code, 6 runs (115 atoms): 158 to 982 s each on 16 vCPUs (Intel Xeon).", "levels of the glass in the DFT code, once with HSE06 and twice with dielectric-dependent PBE0, 6 runs (115 atoms): 371 to 755 s each on 16 vCPUs (AMD EPYC, Intel Xeon).", "melt and quench of the insulator on the channel with PET-MAD, 10 runs (292 atoms): 923 to 1,870 s each on 16 vCPUs (AMD EPYC, Intel Xeon).", "r²SCAN relaxation of the stack in the DFT code, 10 runs (382 atoms): 639 to 1,690 s each on 16 vCPUs (Intel Xeon)."]}